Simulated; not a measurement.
{"formula": "Ti6PdN", "space_group": "P-1", "property": "electric field gradients and quadrupole couplings", "method": {"name": "r²SCAN", "program": "dft", "known_error": "In our tests on 74 crystals, 83 quadrupole couplings of various elements lay typically 10% from the measured ones, and within 25% four times in five, though small ones can be far off."}, "notes": ["The gradients are for atoms at rest. Vzz is the tensor's principal value of largest size. A coupling is the size of eQVzz/h, for the isotope's tabulated quadrupole moment Q (Stone, IAEA, INDC(NDS)-0833, 2021). A site's number counts its element's sites in the structure's order."], "caution": "Some of these results are doubtful; see the notes after them.", "values": {"sites": {"Ti1": {"Vzz_1e21_V_per_m2": -6.98, "asymmetry": 0.46, "isotope": "49Ti", "quadrupole_coupling_size_MHz": 41.7, "highest_NQR_line_MHz": 8.73}, "Ti2": {"Vzz_1e21_V_per_m2": -5.11, "asymmetry": 0.53, "isotope": "49Ti", "quadrupole_coupling_size_MHz": 30.5, "highest_NQR_line_MHz": 6.35}, "Ti3": {"Vzz_1e21_V_per_m2": -2.07, "asymmetry": 0.25, "isotope": "49Ti", "quadrupole_coupling_size_MHz": 12.4, "highest_NQR_line_MHz": 2.63}, "Pd": {"Vzz_1e21_V_per_m2": null}, "N": {"Vzz_1e21_V_per_m2": -1.04, "asymmetry": 0.64, "Vzz_axis": "towards a neighbouring Ti", "isotope": "14N", "quadrupole_coupling_size_MHz": 0.513, "highest_NQR_line_MHz": 0.467}}}, "structure": {"cell": {"a": 4.71, "b": 5.248, "c": 5.368, "alpha": 96.93, "beta": 112.89, "gamma": 91.41}, "sites": [["Ti", "2i", 0.0932, 0.6127, 0.2551], ["Ti", "2i", 0.2875, 0.1735, 0.547], ["Ti", "2i", 0.4417, 0.6999, 0.8381], ["Pd", "1a", 0, 0, 0], ["N", "1h", 0.5, 0.5, 0.5]], "relaxed_in": "r²SCAN", "starting_structure": "a calculated one from the Alexandria database"}, "ground_state": {"method": "r²SCAN", "program": "dft", "energy_above_hull_meV_per_atom": 86, "magnetic_order": "none"}, "notes_on_the_results": {"notes": ["In 10²¹ V/m², Vzz comes out as +8.88 (asymmetry 0.39) at Pd. That isn't given as a value, since it's what is left of large parts that cancel, on which our codes have disagreed.", "By Löwdin's projections, N's p orbital along the axis of Vzz holds 1.44 electrons, and the two across it 1.42 each on average. These counts move charge from anions to cations, so they compare only between sites with like neighbours, and to about 0.03 electron. In our tests an imbalance of under 0.2 electron followed the gradient poorly.", "At Ti1, Ti2 and Ti3, a coarser mesh of k-points may change the gradient by up to a quarter, or by 0.04 × 10²¹ V/m² where it is small."]}, "run_times": {"this_property": ["r²SCAN single point with electric field gradients, 2 runs (8 atoms): 52 s (1,584 k-points) and 86 s (3,600 k-points) on 16 vCPUs (Intel Xeon).", "r²SCAN single point (8 atoms, 810 k-points): 34 s on 16 vCPUs (Intel Xeon).", "Together these used 46 vCPU-minutes."]}}